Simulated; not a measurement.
{"formula": "Ca2Ir3CuGe4", "space_group": "P-4m2", "property": "orbital make-up of the electronic states", "method": {"name": "r²SCAN, with Löwdin's projections of the states", "program": "our DFT code", "known_error": "In our tests on 61 crystals, our DFT code and VASP agreed within 0.05 eV on a centre and 1 point on a share nine times in ten, but another choice of orbitals often changes a share by 10 to 60% of itself, and typically moves a centre by 0.1 eV, or by 0.3 for an early metal's d and 0.7 for a metal's p."}, "notes": ["Our DFT code projects the states on free atoms' orbitals, made orthogonal by Löwdin's method, and our own script averages over energy, so counts and shares are approximate.", "A shell's centre is the mean energy of the middle 80% of its filled states, over all its element's atoms, and its marks are the means around their 10% and 90% points. Its count includes its share of the bonds, so a formally empty shell has one too.", "Energies are from the Fermi level, and states are counted down to −12 eV, or −17 for Ge 4s and Ge 4p. A shell may have gaps between its marks, so its centre is a mean and needn't be a level. Weight in a distant band can pull a mark far out, and the centre too.", "Densities of states are of both spins, and are converged to about 5%, except beside narrow peaks and in dips. Those at the Fermi level are averaged over about 0.1 eV, so beside a steep edge they take in its tail.", "The rest of the states lies in shells that aren't named, such as most elements' outer s, or in no orbital, as between the atoms. Most metals' empty p shells aren't projected on, so their neighbours' counts and shares take in part of that weight.", "The empty d shell of Ca is projected on for the shares, and not for the counts.", "The d shell of Ca is wide enough to take in part of the neighbours' states, so its weight at the Fermi level can be too high.", "These states are calculated without spin–orbit coupling, which would split Ir 5d."], "structure": {"cell": {"a": 4.207, "c": 10.141}, "sites": [["Ca", "2g", 0, 0.5, 0.2509], ["Ir", "1a", 0, 0, 0], ["Ir", "2g", 0, 0.5, 0.6293], ["Cu", "1b", 0.5, 0.5, 0], ["Ge", "1c", 0.5, 0.5, 0.5], ["Ge", "1d", 0, 0, 0.5], ["Ge", "2g", 0, 0.5, 0.8713]], "relaxed_in": "r²SCAN", "starting_structure": "a calculated one from the Alexandria database"}, "values": {"filled_shells": {"Ir 5d": {"electrons_per_atom": 8.2, "centre_eV": -3.05, "lower_mark_eV": -5.4, "upper_mark_eV": -1.2}, "Cu 3d": {"electrons_per_atom": 9.7, "centre_eV": -3.49, "lower_mark_eV": -4.5, "upper_mark_eV": -2.5}, "Ge 4s": {"electrons_per_atom": 1.5, "centre_eV": -9.41, "lower_mark_eV": -11.2, "upper_mark_eV": -3.9}, "Ge 4p": {"electrons_per_atom": 3.0, "centre_eV": -3.91, "lower_mark_eV": -6.6, "upper_mark_eV": -0.7}}, "states_at_the_fermi_level_per_eV_per_atom": 0.52, "mean_states_per_eV_per_atom_in_ranges_from_the_fermi_level": {"−1.5 to 0 eV": 0.46, "−0.3 to 0 eV": 0.52, "0 to 0.3 eV": 0.53, "0 to 1.5 eV": 0.43}, "shares_at_the_fermi_level_percent": {"Ir 5d": 34, "Ge 4p": 33, "Ca 3d": 16, "Ge 4s": 4, "Cu 3d": 3, "the rest": 10}, "states_at_the_fermi_level_per_eV_per_atom_of_its_element": {"Ca 3d": 0.42, "Ir 5d": 0.59, "Cu 3d": 0.13, "Ge 4s": 0.049, "Ge 4p": 0.43}}, "ground_state": {"method": "r²SCAN", "program": "our DFT code", "energy_above_hull_meV_per_atom": 82, "magnetic_order": "none"}, "notes_on_the_results": {"notes": ["Within 1.5 eV of the Fermi level the density of states, per eV and atom and averaged over about 0.1 eV, is highest (0.54) at +0.15 eV. Within 1.5 eV of the Fermi level it is lowest (0.28) at the upper end of that range."]}, "run_times": {"this_property": ["Our DFT code, r²SCAN single point with density of states, 2 runs (10 atoms, 324 k-points, 1,792-point k-mesh for the density of states): 21 to 22 s each on 16 vCPUs (AMD EPYC).", "Of these, the runs added for the analysis of the shells (methods run: r²SCAN) used 5.6 vCPU-minutes.", "Of these, the runs added for the analysis of the Fermi level (methods run: r²SCAN) used 5.9 vCPU-minutes.", "A calculation may also rest on runs that weren't added for it."]}}